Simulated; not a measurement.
{"formula": "RbCuPuTeSe2", "space_group": "P2_1/m", "property": "magnetic ground state among collinear orders", "method": {"name": "r²SCAN+rVV10", "program": "dft", "known_error": "On compounds of Ce, Yb and the actinides in our tests, it told rightly whether a magnet has a net moment or is an antiferromagnet in 29 of 41, and gave moments to 30 of 43 that have no magnetic order."}, "notes": ["The moments are spins alone, and a site's is that within a sphere whose radius is about 0.4 of its atom's shortest bond.", "A label such as Se1 counts that element's sites, in the structure's order.", "The values with spin–orbit coupling rest on a further run, with no atom moved and the spins started along c. All the others leave it out. A small change in an actinide's spin doesn't show that the coupling matters little.", "The polarisation is averaged over about 0.1 eV.", "A partly filled 5f shell has several states in r²SCAN, and a calculation can end in one that is up to 0.1 eV per atom above the lowest, with another gap and another ranking of the magnetic orders. In our tests, r²SCAN's volumes for metals with moments on plutonium ran from 6% too small to 10% too large.", "The moments on plutonium are the spins alone, without the orbital moment, which opposes the spin and is usually as large or larger. The real moments on plutonium, and their order, may be quite different, and in many such metals they vanish. With five 5f electrons plutonium's real moment is about 1 μB at most, and with six it is zero, so a larger spin here doesn't mean a larger real moment.", "DFT can miss strong correlation in the 5f bands of plutonium, so the real states at the Fermi level may be quite different.", "r²SCAN+rVV10 can give a metal moments that are too large, or that the real one lacks, and can choose the wrong order."], "caution": "Some of these results are doubtful; see the notes after them.", "values": {"magnetic_order": "ferromagnetic", "kind_of_order_is_decided_in_this_method": false, "net_moment_μB_per_formula_unit": 4.31, "magnetisation_T": 0.28, "site_moments_μB": {"Cu": -0.05, "Pu": 4.44, "Te": -0.05, "Se1": -0.09, "Se2": -0.12}, "spin_polarisation_at_fermi_level_percent": 86, "with_spin_orbit": {"sizes_of_spin_moments_μB": {"Pu": 4.2}, "net_spin_moment_μB_per_formula_unit": 4.06}, "without_it_on_the_same_k_points": {"sizes_of_spin_moments_μB": {"Pu": 4.43}, "net_spin_moment_μB_per_formula_unit": 4.28}, "list_of_orders": [{"order": "spins opposed in half of the Pu–Pu pairs at 4.16 Å, 1/4 at 4.20 Å and half at 7.84 Å", "energy_meV_per_magnetic_atom": -2.2}, {"order": "spins opposed in none of the Pu–Pu pairs at 4.16 Å, none at 4.20 Å and half at 7.84 Å", "energy_meV_per_magnetic_atom": -0.3}, {"order": "parallel spins", "energy_meV_per_magnetic_atom": 0}, {"order": "spins opposed in all of the Pu–Pu pairs at 4.16 Å, half at 4.20 Å and half at 7.84 Å", "energy_meV_per_magnetic_atom": 5.4}]}, "structure": {"cell": {"a": 9.218, "b": 4.149, "c": 10.032, "beta": 109.2}, "sites": [["Rb", "2e", 0.1963, 0.25, 0.219], ["Cu", "2e", 0.0773, 0.25, 0.5852], ["Pu", "2e", 0.6741, 0.25, 0.1532], ["Te", "2e", 0.7788, 0.25, 0.4742], ["Se", "2e", 0.1175, 0.25, 0.8443], ["Se", "2e", 0.5423, 0.25, 0.8516]], "relaxed_in": "r²SCAN+rVV10", "starting_structure": "a calculated one from the Open Quantum Materials Database"}, "ground_state": {"method": "r²SCAN+rVV10", "program": "dft", "energy_above_hull_meV_per_atom": 9}, "notes_on_the_results": {"notes": ["By their coarse meshes of k-points, the list's energies can be several meV off.", "The magnetic order is undecided, since an order that lay near or below parallel spins in rougher runs has no final run on this structure. The values are for the lowest that has one.", "This is the lowest state found from ten collinear starts. The list's distances and energies, per Pu, are from rougher runs with fewer k-points, on the structure to which parallel spins first relaxed. With the two compared states relaxed and with the full k-points, the best other state lies 10.2 meV per Pu higher. The list leaves out further states, from +24 up.", "Parallel spins gain 17.7 meV per Pu by a distortion that changes the crystal's symmetry, to which an opposed order led. Much of that gain may come from another filling of the f orbitals, and not from the atoms' moves.", "A distortion to a lower symmetry strains the crystal by up to 0.8% and shifts atoms by up to 0.03 Å, which is averaged out in the structure that is given.", "Another order, which lay 0.3 meV per Pu below parallel spins in the rougher runs, has no final run on this state's structure. So their lead may be smaller."]}}